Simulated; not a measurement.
{"formula": "HgPSeS2", "space_group": "P-1", "property": "refractive index and optical absorption", "method": {"name": "r²SCAN+rVV10 by independent particles, moved to HSE06's gap, without excitons, local fields, phonons or spin–orbit coupling", "program": "dft", "known_error": "In our tests on 54 crystals with direct gaps over 1.2 eV, it missed the refractive index measured below the gap by 3% on average, while Abbe numbers were about a quarter too high, and absorption near the edge was often only half the measured."}, "notes": ["Local fields would lower the index and the absorption most for light polarised perpendicular to its chains. If p, d or f levels of Hg form a band edge, spin–orbit coupling mixes them, which can brighten a weak or forbidden transition, though not one that parity forbids, and can shrink the spread between polarisations.", "The onsets share the error of HSE06's gap. In our tests on 150 semiconductors to which it gave 1 to 4 eV, HSE06 missed the measured gap by 0.3 eV on average, and was up to about 1 eV too narrow in ionic ones.", "Coordinates of k are in the reciprocal axes of the conventional cell.", "The remaining notes are on the crystal's structure and ground state.", "The gap in r²SCAN+rVV10 is typically 20 to 30% too narrow, by our tests."], "structure": {"cell": {"a": 6.272, "b": 6.627, "c": 7.12, "alpha": 68.79, "beta": 76.04, "gamma": 62.35}, "sites": [["Hg", "2i", 0.1397, 0.2194, -0.0121], ["P", "2i", 0.4989, 0.5509, 0.8287], ["Se", "2i", 0.1721, 0.8902, 0.7452], ["S", "2i", 0.2067, 0.4015, 0.3068], ["S", "2i", 0.4852, 0.2778, 0.7671]], "relaxed_in": "r²SCAN+rVV10", "starting_structure": "a calculated one, made by putting other elements into a structure from the Materials Project or the Crystallography Open Database and relaxing it with the learned potential PET-OMat"}, "values": {"refractive_index_at_long_wavelengths": 2.61, "electronic_permittivity": 6.83, "refractive_index_at_589_nm": 2.83, "refractive_index_at_589_nm_by_polarisation": {"at 11° from c": 2.56, "nearly perpendicular to the ac plane": 2.79, "at 20° from a": 3.1}, "birefringence_at_long_wavelengths": 0.445, "birefringence_at_589_nm": 0.536, "abbe_number": null, "onset_of_direct_absorption_at_1_per_μm_eV": 2.72, "onset_above_band_gap_eV": 0.4, "onset_of_direct_absorption_at_10_per_μm_eV": 3.28, "direct_absorption_at_589_nm_per_μm": 0, "efficiency_of_an_ideal_solar_cell_0.5_μm_thick_by_direct_absorption_percent": 6.6}, "ground_state": {"method": "r²SCAN+rVV10", "program": "dft", "energy_above_hull_meV_per_atom": 0, "magnetic_order": "none"}, "notes_on_the_results": {"notes": ["Every transition is moved up by 0.56 eV, which makes the least direct gap 2.68 eV, as in HSE06. The band gap in HSE06 is 2.32 eV, and without phonons nothing is absorbed between the two.", "The transition across r²SCAN+rVV10's least direct gap, at a point near k = (0, 0.07, 0.03), is weak: its Kane energy 2|p|²/m is 0.30 eV, as a mean over polarisations. The first transition at that point whose mean Kane energy is 1 eV or more lies 0.64 eV higher.", "Some polarisation reaches 1 per μm at 2.68 eV, and at 2.89 eV all of them do, a spread of 0.21 eV. The first polarisation lies at 33° from b and the last at 28° from a, 81° apart.", "Up to 10 eV, the mean ε₂, smoothed by 0.1 eV, has peaks of 11 at 4.6 eV and 6.8 at 7.5 eV.", "The mean index rises by 0.2079 from 656 to 486 nm, for an Abbe number of 8.8, which doesn't count, since the crystal absorbs at or near those wavelengths.", "Sunlight (AM1.5G) offers 8.6 mA/cm² above the band gap of 2.32 eV, of which a film 500 nm thick on a mirror, with no reflection at its front, absorbs 3.6 by direct transitions. With only the radiative loss of a perfect absorber with that gap, a film's efficiency would be 6.6%. With so indirect a gap a real film also absorbs with a phonon's help, as silicon does, and could be far more efficient."]}, "run_times": {"this_property": ["HSE06 single point with band energies (10 atoms, 48 k-points, bands at 8 k-points): 21 s on 16 vCPUs (Intel Xeon).", "r²SCAN+rVV10 single point with independent-particle optics (10 atoms, 80 k-points, 98 bands, k·p interpolation between the k-points): 87 s on 4 vCPUs (Intel Xeon).", "r²SCAN+rVV10 single point with independent-particle optics (10 atoms, 80 k-points, 1 k-point for the optics, 18 empty bands): 41 s on 4 vCPUs (Intel Xeon).", "Together these used 14 vCPU-minutes."]}}